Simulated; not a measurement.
{"formula": "Sr3SiO", "space_group": "Pnma", "property": "point defect", "of": {"defect": "Si vacancy"}, "method": {"name": "HSE06 supercell at one k-point, with the atoms held where r²SCAN+rVV10 left them after a search in PBEsol, and corrected for its size", "program": "VASP 6.6.1, with our DFT code for the band gap and the permittivities, and pydefect 0.10.1 for the correction", "known_error": "Seven anion vacancies' levels were 0.5 eV from measured ones on average."}, "notes": ["Charges from +4 to +2 were calculated, in a supercell of 60 atoms whose images lie 10.0 Å apart. There, at one mean-value k-point, away from Γ, VASP relaxed five defect structures with PBEsol, and then, with r²SCAN+rVV10, the best at each charge that the defect held. A relaxation stops, often at its first step in the second functional, once it is predicted to gain under 4 meV more in the first or 8 meV in the second, and that gain is counted. One that runs out of steps may have up to 50 meV left. The size correction (after Kumagai and Oba) uses a static permittivity of 24 to 28 by axis, from our DFT code's perturbation theory with r²SCAN. That functional gives this crystal a direct gap of only 0.50 eV, so the permittivity is a rough one, from a coarse k-mesh that avoids the points of high symmetry.", "A shallow level's depth isn't the hybrid's own, since the model takes its mass and permittivity from the study in r²SCAN."], "caution": "Some of these results are doubtful; see the notes after them.", "structure": {"cell": {"a": 7.099, "b": 10.046, "c": 7.103}, "sites": [["Sr", "4c", 0.0069, 0.25, 0.0559], ["Sr", "8d", 0.2237, 0.0289, 0.7234], ["Si", "4c", 0.4811, 0.25, -0.0042], ["O", "4a", 0, 0, 0]], "relaxed_in": "r²SCAN+rVV10", "starting_structure": "a measured one from the Crystallography Open Database"}, "values": {"host_band_gap_eV": 0.7, "stable_charges": [2, 1, 0], "further_charges_may_be_stable": true, "transition_levels": [{"charges": "+2/+1", "above_valence_band_eV": 0.68, "below_conduction_band_eV": 0.02, "kind": "shallow donor"}, {"charges": "+1/0", "above_valence_band_eV": 0.7, "below_conduction_band_eV": 0.0, "kind": "shallow donor"}]}, "ground_state": {"method": "r²SCAN+rVV10", "program": "our DFT code", "energy_above_hull_meV_per_atom": 0, "magnetic_order": "none"}, "notes_on_the_results": {"notes": ["VASP then ran HSE06 on two of the defect's structures and on the perfect cell, with the atoms held. Those are the states that were stable in r²SCAN or might become so, and the hybrid hasn't tested any other charge. The valence-band top is the perfect cell's highest level, moved by r²SCAN's step from its k-point to the true top, and the gap of 0.7 eV is HSE06's by our DFT code.", "As the Fermi level rises through the gap, the defect's charge goes from +2 to +1, then 0. (+2/+1) is shallow: no supercell had that charge, and a hydrogen-like model with a calculated band mass of 0.23 free-electron masses binds it by roughly 0.018 eV. (+1/0) is shallow: no supercell had that charge, and a hydrogen-like model with a calculated band mass of 0.23 free-electron masses binds it by under 0.01 eV. No negative state was found to be stable in the gap.", "Counting from the valence-band top, the study from r²SCAN+rVV10's energies, in the same gap, has (+2/+1) shallow, about 0.018 eV from the conduction-band bottom by a hydrogen-like model; (+1/0) shallow, under 0.01 eV from the conduction-band bottom by a hydrogen-like model.", "At a charge of +2, its 9 nearest Sr (at first 3.19 to 3.76 Å away) move about 0.1 Å outwards.", "No run was made at a charge of +1 and 0, so a deeper state there isn't ruled out. No run was made at a negative charge, since the search stops where PBEsol shows no level of the defect's own for more electrons, so such a state isn't ruled out.", "The remaining notes are on the crystal's structure and ground state.", "In r²SCAN+rVV10, a gap as narrow as this crystal's is often half the real one, or less."]}, "run_times": {"this_property": ["Our DFT code, r²SCAN single point, 2 runs (20 atoms): 13 s (24 k-points) and 24 s (72 k-points) on 4 vCPUs (AMD EPYC).", "Our DFT code, r²SCAN single point with band energies (20 atoms, 54 k-points, bands at 74 k-points): 15 s on 16 vCPUs (AMD EPYC).", "Our DFT code, r²SCAN single point with band energies, 2 runs (20 atoms): 17 s (54 k-points, bands at 5 k-points) and 17 s (32 k-points, bands at 4 k-points) on 4 vCPUs (AMD EPYC).", "Our DFT code, HSE06 single point (20 atoms, 32 k-points): 62 s on 32 vCPUs (AMD EPYC).", "Our DFT code, r²SCAN DFPT permittivity and Born charges with their ground state (20 atoms, 3×3×3 k-mesh): 3.2 min on 16 vCPUs (AMD EPYC).", "Our DFT code, r²SCAN DFPT Γ-point phonons with their ground state (20 atoms, 3×3×3 k-mesh): 28 min on 16 vCPUs (AMD EPYC).", "pydefect, finite-size charge corrections, 9 runs: 2 to 3 s each on 4 vCPUs, summing to 24 s.", "Its runs, timed or not, include those on the perfect crystal, and the semilocal search for the defect's structures."]}}